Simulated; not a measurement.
{"material": "amorphous Ti₀.₉Zr₀.₁O₁.₇₁N₀.₁₉ on SiGe", "family": "amorphous insulators on silicon, germanium and other cubic channels", "design": {"channel": "SiGe", "host": "Ti", "guest": "Zr", "share": 0.1, "nitrogen": 0.1}, "what": "one periodic stack of amorphous Ti₀.₉Zr₀.₁O₁.₇₁N₀.₁₉ and SiGe(001), with two interfaces", "formula": "Ti38Zr4Ge44N10O85Si44", "method": "A stack is periodic, with two abrupt interfaces on SiGe(001), and has no native oxide, interlayer, hydrogen or fixed charge. The insulator has just enough extra anions to take the electrons of the faces' cut bonds. The channel is an unstrained, ordered cell of eight atoms, and not a random alloy. The insulator was melted and quenched between the faces by the learned potential PET-MAD, with every mass set to 25 u, under restraints that keep the channel whole, its back bonds free of anions, the anions apart and the film unpolarised. Then r²SCAN relaxed it for up to about eight steps at one k-point, with the channel's inner planes held, and lined up the two sides by the potentials at their atoms. The insulator's edges are medians over 6 cells of the glass alone, which PET-MAD quenched and r²SCAN relaxed. They are from PBE0 with 1/ε∞ of exact exchange, in one snapshot of PET-MAD's zero-point and 300 K vibrations. The channel's edges are HSE06's at r²SCAN's lattice, with the valence edge raised as spin–orbit coupling raises r²SCAN's. The code is our DFT code, but for the channel's lattice and spin–orbit shift and the glass's ε∞, which are VASP's.", "check_against_measurements": {"summary": "This method failed its check, against internal photoemission from one group on 12 channels and photoemission from seven groups on silicon. Between channels, a change in the insulator's conduction edge over the channel's valence edge was 0.68 eV off (root mean square), where 0.5 was allowed and predicting no change gives 0.70. A change of insulator was 0.69 eV off for electrons, against 0.64, and 0.87 for holes, against 0.92. Without silica, both were about twice as far off as predicting no change. Against internal photoemission, the conduction edges of insulators other than silica lay 0.5 eV too low on silicon, on average, and 0.5 eV too high on germanium. Barriers for holes were 0.7 eV too high on average, and Al₂O₃'s and HfO₂'s on silicon 0.9 to 2.3 eV too high. Nine of the alloy channels weren't compared, SiGe among them. The channel's gap, which the barrier for electrons subtracts, is unchecked, as are the density, the permittivity and the bonds.", "properties": {}}, "caveats": ["The potential feels no long-range field, and it sets where the ions near the interface end up, and so the interface's dipole. Melting eight pairs again in r²SCAN moved their mean barriers by up to 0.7 eV, and the standard errors leave that out.", "A stack has a gap if r²SCAN gives it over 0.3 eV at its one k-point. The others are averaged in, and the mean is unsound if they are the majority.", "By our own rule, a cell is partly crystallised if its cations' strongest Bragg peak is over half a perfect crystal's. Glassy ones have 0.15 to 0.4 of it, and some lie between.", "The hybrid's gaps of these glasses can miss those of real films by about 2 eV either way. Silica's is 9.9 eV against a measured 8.9 (Afanas'ev and Stesmans, 2000)."], "this_stack": {"electron_barrier_ev": 0.389, "hole_barrier_ev": 2.811, "r2scan_gap_at_one_k_point_ev": 0.525}, "mean_of_all_stacks": {"electron_barrier_ev": 0.428, "hole_barrier_ev": 2.77, "percent_with_a_gap": 80.0}, "partly_crystallised": false, "strongest_bragg_peak_of_the_cations": 0.221, "mean_atom_of_the_channel_faces": {"bonds_to_insulator_anions": 2.0, "bonds_to_insulator_cations": 0.0, "bonds_along_the_face": 0.0, "share_with_under_four_bonds": 0.062}, "largest_force_left_ev_angstrom": 0.145, "quench_ps": 13.8, "structure_from_learned_potential": {"lattice_angstrom": [[11.106, 0.0, 0.0], [0.0, 11.106, 0.0], [0.0, 0.0, 31.098]], "sites_fractional": [["Si", 0.0394, 0.9888, 0.4653], ["Ge", 0.2252, 0.2256, 0.4443], ["Si", 0.0026, 0.5063, 0.4406], ["Ge", 0.2179, 0.7081, 0.4468], ["Si", 0.5155, 0.0188, 0.4484], ["Ge", 0.7403, 0.2148, 0.4425], ["Si", 0.5385, 0.5219, 0.446], ["Ge", 0.7442, 0.7495, 0.444], ["Si", 0.1129, 0.3661, 0.3995], ["Ge", 0.377, 0.1205, 0.402], ["Si", 0.1109, 0.871, 0.4057], ["Ge", 0.3794, 0.6132, 0.4036], ["Si", 0.6254, 0.3696, 0.4025], ["Ge", 0.8917, 0.1016, 0.4003], ["Si", 0.6127, 0.8772, 0.4015], ["Ge", 0.8751, 0.6264, 0.398], ["Si", 0.9959, 0.2436, 0.3554], ["Ge", 0.2433, 0.9946, 0.3594], ["Si", 0.002, 0.7508, 0.3566], ["Ge", 0.245, 0.4943, 0.358], ["Si", 0.5005, 0.2484, 0.3579], ["Ge", 0.7435, 0.9974, 0.357], ["Si", 0.4964, 0.7462, 0.358], ["Ge", 0.7449, 0.496, 0.3566], ["Si", 0.1223, 0.125, 0.3125], ["Ge", 0.3778, 0.375, 0.3125], ["Si", 0.1223, 0.625, 0.3125], ["Ge", 0.3778, 0.875, 0.3125], ["Si", 0.6223, 0.125, 0.3125], ["Ge", 0.8778, 0.375, 0.3125], ["Si", 0.6223, 0.625, 0.3125], ["Ge", 0.8778, 0.875, 0.3125], ["Si", 0.0027, 0.0, 0.2678], ["Ge", 0.2472, 0.25, 0.2678], ["Si", 0.0027, 0.5, 0.2678], ["Ge", 0.2472, 0.75, 0.2678], ["Si", 0.5027, 0.0, 0.2678], ["Ge", 0.7472, 0.25, 0.2678], ["Si", 0.5027, 0.5, 0.2678], ["Ge", 0.7472, 0.75, 0.2678], ["Si", 0.1223, 0.375, 0.2232], ["Ge", 0.3778, 0.125, 0.2232], ["Si", 0.1223, 0.875, 0.2232], ["Ge", 0.3778, 0.625, 0.2232], ["Si", 0.6223, 0.375, 0.2232], ["Ge", 0.8778, 0.125, 0.2232], ["Si", 0.6223, 0.875, 0.2232], ["Ge", 0.8778, 0.625, 0.2232], ["Si", 0.0027, 0.25, 0.1786], ["Ge", 0.2472, 0.0, 0.1786], ["Si", 0.0027, 0.75, 0.1786], ["Ge", 0.2472, 0.5, 0.1786], ["Si", 0.5027, 0.25, 0.1786], ["Ge", 0.7472, 0.0, 0.1786], ["Si", 0.5027, 0.75, 0.1786], ["Ge", 0.7472, 0.5, 0.1786], ["Si", 0.1223, 0.125, 0.1339], ["Ge", 0.3778, 0.375, 0.1339], ["Si", 0.1223, 0.625, 0.1339], ["Ge", 0.3778, 0.875, 0.1339], ["Si", 0.6223, 0.125, 0.1339], ["Ge", 0.8778, 0.375, 0.1339], ["Si", 0.6223, 0.625, 0.1339], ["Ge", 0.8778, 0.875, 0.1339], ["Si", 0.0038, 0.9994, 0.0871], ["Ge", 0.25, 0.2468, 0.0878], ["Si", 0.0054, 0.4974, 0.0924], ["Ge", 0.2496, 0.7497, 0.0875], ["Si", 0.5008, 0.0036, 0.0898], ["Ge", 0.7497, 0.2464, 0.0893], ["Si", 0.5041, 0.5003, 0.0878], ["Ge", 0.7461, 0.7507, 0.088], ["Si", 0.1191, 0.3748, 0.0471], ["Ge", 0.3863, 0.1294, 0.0423], ["Si", 0.1276, 0.8785, 0.0415], ["Ge", 0.3869, 0.6301, 0.0419], ["Si", 0.6259, 0.3712, 0.0449], ["Ge", 0.8801, 0.126, 0.0426], ["Si", 0.6136, 0.8769, 0.0451], ["Ge", 0.8861, 0.6209, 0.0489], ["Si", 0.9852, 0.2737, 0.0005], ["Ge", 0.2845, 0.9794, 0.9968], ["Si", 0.0239, 0.7235, 0.0045], ["Ge", 0.2345, 0.5115, 0.0029], ["Si", 0.5276, 0.238, 0.9967], ["Ge", 0.7227, 0.0196, 0.0006], ["Si", 0.4827, 0.7804, 0.9955], ["Ge", 0.7785, 0.4775, 0.0036], ["O", 0.7836, 0.7442, 0.8945], ["O", 0.1483, 0.0693, 0.6983], ["O", 0.1199, 0.6285, 0.9816], ["O", 0.9981, 0.1701, 0.8778], ["Ti", 0.4183, 0.9856, 0.5506], ["Ti", 0.1558, 0.8295, 0.851], ["Ti", 0.5465, 0.5519, 0.8405], ["Ti", 0.3205, 0.1168, 0.7019], ["O", 0.2598, 0.5247, 0.8711], ["O", 0.8149, 0.0171, 0.6715], ["O", 0.358, 0.1458, 0.648], ["Ti", 0.1593, 0.3312, 0.7568], ["O", 0.9821, 0.463, 0.5614], ["O", 0.5206, 0.4119, 0.7502], ["O", 0.6479, 0.605, 0.7879], ["O", 0.9192, 0.4455, 0.4772], ["Ti", 0.872, 0.1132, 0.5333], ["Ti", 0.4985, 0.5876, 0.7465], ["O", 0.7934, 0.2442, 0.497], ["O", 0.16, 0.9209, 0.7857], ["O", 0.9317, 0.7593, 0.9661], ["O", 0.5024, 0.942, 0.794], ["O", 0.8839, 0.6278, 0.6259], ["N", 0.1621, 0.6547, 0.5953], ["O", 0.9616, 0.8628, 0.8603], ["Ti", 0.4858, 0.2236, 0.619], ["O", 0.8926, 0.3751, 0.8336], ["N", 0.2516, 0.4666, 0.9475], ["O", 0.4585, 0.6777, 0.5576], ["O", 0.8233, 0.8162, 0.7772], ["Ti", 0.5133, 0.8724, 0.851], ["O", 0.5055, 0.4724, 0.4926], ["O", 0.7169, 0.472, 0.5417], ["N", 0.1761, 0.789, 0.6867], ["O", 0.1634, 0.7444, 0.899], ["O", 0.3566, 0.5973, 0.7161], ["O", 0.0689, 0.2301, 0.7891], ["N", 0.2834, 0.2781, 0.4937], ["O", 0.0061, 0.9712, 0.9375], ["O", 0.4525, 0.9699, 0.4925], ["O", 0.2591, 0.4126, 0.7926], ["O", 0.4786, 0.9933, 0.8879], ["Ti", 0.0863, 0.0959, 0.92], ["O", 0.3345, 0.8584, 0.8398], ["N", 0.4237, 0.6125, 0.8026], ["O", 0.6211, 0.1318, 0.6241], ["O", 0.8529, 0.4966, 0.7429], ["Ti", 0.3458, 0.7541, 0.6982], ["O", 0.0769, 0.4364, 0.7254], ["O", 0.0344, 0.1059, 0.5511], ["O", 0.9734, 0.9427, 0.7216], ["O", 0.5847, 0.1822, 0.8083], ["O", 0.6328, 0.631, 0.4513], ["Ti", 0.6427, 0.3946, 0.7019], ["O", 0.8858, 0.3697, 0.9833], ["O", 0.0195, 0.4137, 0.642], ["O", 0.4839, 0.1249, 0.728], ["Ti", 0.1473, 0.916, 0.7254], ["O", 0.1065, 0.5949, 0.4587], ["O", 0.5065, 0.769, 0.7277], ["N", 0.3768, 0.7673, 0.6398], ["O", 0.6917, 0.9204, 0.8412], ["O", 0.2518, 0.0673, 0.9471], ["Ti", 0.3307, 0.0702, 0.8928], ["O", 0.5093, 0.5359, 0.9032], ["O", 0.7655, 0.9511, 0.9509], ["O", 0.0638, 0.8911, 0.6062], ["Ti", 0.1133, 0.9643, 0.5587], ["Ti", 0.7902, 0.635, 0.761], ["Ti", 0.2675, 0.5698, 0.815], ["O", 0.4806, 0.3474, 0.5789], ["Ti", 0.6181, 0.1484, 0.6905], ["O", 0.3369, 0.1244, 0.8061], ["O", 0.9048, 0.0246, 0.4834], ["O", 0.5759, 0.969, 0.6768], ["Ti", 0.9275, 0.4008, 0.6988], ["O", 0.7899, 0.0125, 0.5665], ["N", 0.6797, 0.7831, 0.6334], ["Ti", 0.29, 0.6407, 0.5512], ["Zr", 0.5402, 0.503, 0.5553], ["O", 0.874, 0.6384, 0.8181], ["O", 0.2653, 0.7163, 0.5012], ["O", 0.5602, 0.7229, 0.8657], ["O", 0.7105, 0.5255, 0.8679], ["O", 0.4044, 0.1411, 0.5633], ["O", 0.4738, 0.3942, 0.8405], ["O", 0.1845, 0.0075, 0.8729], ["N", 0.545, 0.3009, 0.6681], ["Ti", 0.8821, 0.864, 0.9269], ["Ti", 0.6465, 0.6337, 0.9189], ["O", 0.0573, 0.2106, 0.9621], ["O", 0.7079, 0.2491, 0.722], ["Ti", 0.6819, 0.0546, 0.8028], ["Ti", 0.0164, 0.5561, 0.6069], ["Ti", 0.3161, 0.3067, 0.5465], ["O", 0.6289, 0.5718, 0.7024], ["O", 0.0102, 0.1577, 0.6333], ["Ti", 0.0269, 0.2879, 0.5981], ["O", 0.8799, 0.2647, 0.5676], ["Ti", 0.8184, 0.8871, 0.7232], ["Ti", 0.1986, 0.7971, 0.625], ["O", 0.1775, 0.2921, 0.5798], ["O", 0.6229, 0.1127, 0.4598], ["Zr", 0.6991, 0.9627, 0.62], ["N", 0.3781, 0.8668, 0.975], ["O", 0.122, 0.107, 0.4593], ["N", 0.3348, 0.9405, 0.7282], ["O", 0.6888, 0.9897, 0.746], ["Ti", 0.827, 0.8019, 0.8391], ["O", 0.0018, 0.5352, 0.8972], ["O", 0.8012, 0.7299, 0.7053], ["O", 0.1601, 0.6956, 0.8148], ["O", 0.5367, 0.9121, 0.5828], ["Ti", 0.8718, 0.5165, 0.8595], ["Ti", 0.5224, 0.7467, 0.6097], ["Ti", 0.9712, 0.097, 0.684], ["O", 0.4727, 0.3124, 0.957], ["Ti", 0.8486, 0.3939, 0.5277], ["Ti", 0.5185, 0.9328, 0.7302], ["O", 0.6232, 0.1356, 0.9809], ["Ti", 0.3223, 0.9697, 0.7936], ["O", 0.2916, 0.2564, 0.7316], ["O", 0.3313, 0.229, 0.887], ["O", 0.5955, 0.5813, 0.6147], ["Ti", 0.9459, 0.2203, 0.827], ["Zr", 0.4423, 0.2789, 0.7901], ["O", 0.5733, 0.7232, 0.9598], ["O", 0.7852, 0.4352, 0.6678], ["Ti", 0.728, 0.6318, 0.6524], ["O", 0.0898, 0.9028, 0.5051], ["O", 0.7326, 0.5395, 0.9542], ["O", 0.2747, 0.9174, 0.5713], ["O", 0.9423, 0.2379, 0.7095], ["O", 0.3223, 0.4861, 0.5479], ["Ti", 0.1506, 0.579, 0.9153], ["O", 0.8304, 0.1147, 0.808], ["Zr", 0.3861, 0.3959, 0.9083]]}, "structure_after_r2scan": {"lattice_angstrom": [[11.106, 0.0, 0.0], [0.0, 11.106, 0.0], [0.0, 0.0, 31.098]], "sites_fractional": [["Si", 0.0433, 0.9957, 0.4638], ["Ge", 0.2239, 0.2301, 0.4394], ["Si", 0.0051, 0.513, 0.4372], ["Ge", 0.2152, 0.7137, 0.4465], ["Si", 0.5179, 0.0171, 0.4466], ["Ge", 0.7308, 0.2247, 0.4465], ["Si", 0.5199, 0.5017, 0.4509], ["Ge", 0.7262, 0.7341, 0.4635], ["Si", 0.1164, 0.3742, 0.3971], ["Ge", 0.3776, 0.1196, 0.4011], ["Si", 0.1074, 0.8703, 0.4043], ["Ge", 0.3782, 0.6145, 0.4051], ["Si", 0.6228, 0.3735, 0.4021], ["Ge", 0.8675, 0.1264, 0.397], ["Si", 0.6171, 0.8612, 0.4076], ["Ge", 0.8593, 0.6363, 0.4041], ["Si", 0.0003, 0.2468, 0.3553], ["Ge", 0.2425, 0.9931, 0.3587], ["Si", 0.9931, 0.7461, 0.3578], ["Ge", 0.2486, 0.4982, 0.3566], ["Si", 0.5002, 0.2479, 0.3575], ["Ge", 0.7387, 0.9862, 0.3591], ["Si", 0.4987, 0.7471, 0.3591], ["Ge", 0.7481, 0.5002, 0.3577], ["Si", 0.1223, 0.125, 0.3125], ["Ge", 0.3778, 0.375, 0.3125], ["Si", 0.1223, 0.625, 0.3125], ["Ge", 0.3778, 0.875, 0.3125], ["Si", 0.6223, 0.125, 0.3125], ["Ge", 0.8778, 0.375, 0.3125], ["Si", 0.6223, 0.625, 0.3125], ["Ge", 0.8778, 0.875, 0.3125], ["Si", 0.0027, 0.0, 0.2678], ["Ge", 0.2472, 0.25, 0.2678], ["Si", 0.0027, 0.5, 0.2678], ["Ge", 0.2472, 0.75, 0.2678], ["Si", 0.5027, 0.0, 0.2678], ["Ge", 0.7472, 0.25, 0.2678], ["Si", 0.5027, 0.5, 0.2678], ["Ge", 0.7472, 0.75, 0.2678], ["Si", 0.1223, 0.375, 0.2232], ["Ge", 0.3778, 0.125, 0.2232], ["Si", 0.1223, 0.875, 0.2232], ["Ge", 0.3778, 0.625, 0.2232], ["Si", 0.6223, 0.375, 0.2232], ["Ge", 0.8778, 0.125, 0.2232], ["Si", 0.6223, 0.875, 0.2232], ["Ge", 0.8778, 0.625, 0.2232], ["Si", 0.0027, 0.25, 0.1786], ["Ge", 0.2472, 0.0, 0.1786], ["Si", 0.0027, 0.75, 0.1786], ["Ge", 0.2472, 0.5, 0.1786], ["Si", 0.5027, 0.25, 0.1786], ["Ge", 0.7472, 0.0, 0.1786], ["Si", 0.5027, 0.75, 0.1786], ["Ge", 0.7472, 0.5, 0.1786], ["Si", 0.1223, 0.125, 0.1339], ["Ge", 0.3778, 0.375, 0.1339], ["Si", 0.1223, 0.625, 0.1339], ["Ge", 0.3778, 0.875, 0.1339], ["Si", 0.6223, 0.125, 0.1339], ["Ge", 0.8778, 0.375, 0.1339], ["Si", 0.6223, 0.625, 0.1339], ["Ge", 0.8778, 0.875, 0.1339], ["Si", 0.0033, 0.9999, 0.0877], ["Ge", 0.2462, 0.2518, 0.0887], ["Si", 0.0038, 0.4996, 0.0912], ["Ge", 0.2534, 0.7457, 0.0886], ["Si", 0.4981, 0.0068, 0.0903], ["Ge", 0.7511, 0.2476, 0.09], ["Si", 0.5007, 0.5073, 0.0873], ["Ge", 0.7449, 0.753, 0.088], ["Si", 0.1189, 0.377, 0.0449], ["Ge", 0.3847, 0.1391, 0.0438], ["Si", 0.1305, 0.8742, 0.045], ["Ge", 0.3892, 0.6406, 0.0372], ["Si", 0.6282, 0.3786, 0.0475], ["Ge", 0.884, 0.13, 0.0421], ["Si", 0.6113, 0.8809, 0.0452], ["Ge", 0.8873, 0.6285, 0.047], ["Si", 0.9806, 0.2799, 0.9982], ["Ge", 0.2777, 0.9868, 0.0038], ["Si", 0.0336, 0.7263, 0.0035], ["Ge", 0.2388, 0.5121, 0.0015], ["Si", 0.5327, 0.2479, 0.0], ["Ge", 0.7206, 0.0265, 0.0046], ["Si", 0.484, 0.8054, 0.99], ["Ge", 0.7757, 0.4843, 0.0052], ["O", 0.8028, 0.753, 0.8933], ["O", 0.1684, 0.0762, 0.6978], ["O", 0.1258, 0.6292, 0.9803], ["O", 0.0751, 0.1918, 0.8666], ["Ti", 0.4351, 0.0093, 0.5486], ["Ti", 0.1796, 0.833, 0.8509], ["Ti", 0.5624, 0.5492, 0.8408], ["Ti", 0.3353, 0.1341, 0.6991], ["O", 0.2665, 0.5103, 0.8678], ["O", 0.8447, 0.01, 0.6671], ["O", 0.3881, 0.15, 0.6459], ["Ti", 0.1679, 0.3562, 0.7445], ["O", 0.9839, 0.5197, 0.5504], ["O", 0.543, 0.4246, 0.7492], ["O", 0.6688, 0.6145, 0.7846], ["O", 0.9284, 0.4325, 0.4712], ["Ti", 0.8845, 0.1334, 0.5314], ["Ti", 0.5167, 0.5969, 0.7456], ["O", 0.7903, 0.2513, 0.4993], ["O", 0.1829, 0.9428, 0.7882], ["O", 0.9576, 0.7863, 0.9648], ["O", 0.5277, 0.9659, 0.7939], ["O", 0.8993, 0.6432, 0.6256], ["N", 0.1751, 0.668, 0.597], ["O", 0.9993, 0.8512, 0.8522], ["Ti", 0.4965, 0.2518, 0.6131], ["O", 0.9096, 0.37, 0.8327], ["N", 0.2652, 0.4679, 0.9459], ["O", 0.4591, 0.6847, 0.5553], ["O", 0.8528, 0.8136, 0.7748], ["Ti", 0.5333, 0.8729, 0.8479], ["O", 0.4824, 0.4263, 0.494], ["O", 0.7316, 0.4834, 0.5383], ["N", 0.1972, 0.8047, 0.6881], ["O", 0.1947, 0.7385, 0.8974], ["O", 0.3755, 0.6186, 0.7168], ["O", 0.08, 0.2491, 0.7755], ["N", 0.2669, 0.2722, 0.492], ["O", 0.9788, 0.0028, 0.9196], ["O", 0.4525, 0.9753, 0.4917], ["O", 0.2531, 0.4416, 0.7822], ["O", 0.4997, 0.9733, 0.8901], ["Ti", 0.096, 0.1088, 0.9174], ["O", 0.3641, 0.8591, 0.8335], ["N", 0.4449, 0.6103, 0.8026], ["O", 0.6314, 0.155, 0.6204], ["O", 0.8513, 0.4924, 0.7351], ["Ti", 0.3677, 0.7744, 0.6981], ["O", 0.077, 0.4551, 0.7123], ["O", 0.0548, 0.1267, 0.5486], ["O", 0.9952, 0.9539, 0.7227], ["O", 0.6281, 0.1873, 0.8084], ["O", 0.6028, 0.6076, 0.4735], ["Ti", 0.6598, 0.4163, 0.6972], ["O", 0.8767, 0.3741, 0.9835], ["O", 0.0252, 0.4143, 0.6299], ["O", 0.4958, 0.1503, 0.7291], ["Ti", 0.1687, 0.9308, 0.7278], ["O", 0.1064, 0.5996, 0.4589], ["O", 0.5294, 0.789, 0.7277], ["N", 0.3929, 0.7865, 0.639], ["O", 0.7206, 0.9186, 0.8387], ["O", 0.2229, 0.0693, 0.9572], ["Ti", 0.3559, 0.0365, 0.9138], ["O", 0.5198, 0.5347, 0.9016], ["O", 0.7589, 0.9483, 0.956], ["O", 0.0823, 0.9036, 0.6048], ["Ti", 0.1312, 0.9827, 0.5582], ["Ti", 0.8109, 0.6349, 0.7581], ["Ti", 0.2835, 0.5756, 0.8136], ["O", 0.4878, 0.3878, 0.5786], ["Ti", 0.6138, 0.1773, 0.6856], ["O", 0.3571, 0.1518, 0.8004], ["O", 0.9114, 0.0361, 0.4825], ["O", 0.5962, 0.9981, 0.6775], ["Ti", 0.9348, 0.4058, 0.687], ["O", 0.8082, 0.0389, 0.5679], ["N", 0.6852, 0.802, 0.6331], ["Ti", 0.29, 0.6527, 0.5481], ["Zr", 0.562, 0.5258, 0.5469], ["O", 0.8944, 0.6312, 0.8159], ["O", 0.2623, 0.7395, 0.5001], ["O", 0.5794, 0.7203, 0.863], ["O", 0.7267, 0.5291, 0.8681], ["O", 0.4357, 0.1693, 0.5571], ["O", 0.4851, 0.3877, 0.8408], ["O", 0.2245, 0.9905, 0.8807], ["N", 0.5508, 0.3278, 0.6644], ["Ti", 0.8756, 0.876, 0.9277], ["Ti", 0.6509, 0.6423, 0.9176], ["O", 0.0395, 0.224, 0.9554], ["O", 0.7177, 0.2632, 0.7157], ["Ti", 0.7208, 0.0536, 0.8025], ["Ti", 0.0266, 0.5697, 0.6022], ["Ti", 0.3388, 0.3305, 0.5355], ["O", 0.6345, 0.5878, 0.6969], ["O", 0.0538, 0.1476, 0.6301], ["Ti", 0.0679, 0.2721, 0.593], ["O", 0.9174, 0.2888, 0.5624], ["Ti", 0.8421, 0.8899, 0.721], ["Ti", 0.2123, 0.8091, 0.6263], ["O", 0.2187, 0.3014, 0.5801], ["O", 0.6219, 0.1132, 0.4607], ["Zr", 0.7091, 0.9826, 0.6197], ["N", 0.3889, 0.9104, 0.9696], ["O", 0.1094, 0.1164, 0.4476], ["N", 0.3563, 0.9561, 0.73], ["O", 0.7188, 0.9895, 0.7464], ["Ti", 0.8583, 0.7966, 0.836], ["O", 0.0126, 0.5377, 0.8959], ["O", 0.8185, 0.7333, 0.7034], ["O", 0.1851, 0.7055, 0.8117], ["O", 0.5508, 0.9278, 0.5801], ["Ti", 0.887, 0.5118, 0.8582], ["Ti", 0.5337, 0.7633, 0.6055], ["Ti", 0.9921, 0.0966, 0.6798], ["O", 0.4866, 0.3314, 0.961], ["Ti", 0.8716, 0.4157, 0.5258], ["Ti", 0.5406, 0.95, 0.7313], ["O", 0.623, 0.1419, 0.9833], ["Ti", 0.3443, 0.9903, 0.7943], ["O", 0.2912, 0.2817, 0.7162], ["O", 0.3642, 0.1966, 0.9034], ["O", 0.6165, 0.6041, 0.607], ["Ti", 0.984, 0.2264, 0.8213], ["Zr", 0.4876, 0.2754, 0.7882], ["O", 0.5675, 0.7417, 0.9537], ["O", 0.7899, 0.4489, 0.6589], ["Ti", 0.74, 0.6489, 0.6481], ["O", 0.1024, 0.9234, 0.5048], ["O", 0.7298, 0.5562, 0.9569], ["O", 0.2921, 0.9484, 0.5704], ["O", 0.9492, 0.2433, 0.698], ["O", 0.2962, 0.5019, 0.5372], ["Ti", 0.167, 0.5757, 0.9116], ["O", 0.871, 0.1089, 0.8098], ["Zr", 0.3985, 0.3835, 0.9082]]}, "definitions": "The barrier for holes is the channel's valence edge less the insulator's, and that for electrons is the insulator's conduction edge less the channel's. By our own rule, the glass's valence edge passes over one filled level for every 20 anions, which in oxides usually puts it 0.2 to 0.7 eV under the highest, and with nitrogen can put it further. Its conduction edge passes over up to as many empty levels that are spread over fewer than ten atoms.", "run_times": ["r²SCAN and HSE06 on the channel's crystal in our DFT code (8 atoms): 40 s on 16 vCPUs (AMD EPYC).", "melt, quench and vibrations of the glass with PET-MAD, 6 runs (105 atoms): 2,670 to 7,384 s each on 4 vCPUs (AMD EPYC).", "r²SCAN relaxation of the glass in our DFT code, 6 runs (105 atoms): 166 to 829 s each on 16 vCPUs (AMD EPYC, Intel Xeon).", "levels of the glass in our DFT code, once with HSE06 and twice with dielectric-dependent PBE0, 6 runs (105 atoms): 437 to 533 s each on 16 vCPUs (AMD EPYC, Intel Xeon).", "melt and quench of the insulator on the channel with PET-MAD, 10 runs (225 atoms): 914 to 1,251 s each on 16 vCPUs (AMD EPYC, Intel Xeon).", "r²SCAN relaxation of the stack in our DFT code, 10 runs (225 atoms): 225 to 494 s each on 16 vCPUs (AMD EPYC, Intel Xeon)."]}